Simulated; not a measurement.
{"formula": "Cr2MnFe", "space_group": "Pmmm", "property": "relaxed structure and formation energy", "method": {"name": "r²SCAN", "program": "dft", "known_error": "On magnetic metals in our tests, it missed measured formation enthalpies by 0.08 eV per atom and volumes by 2% on average. Its competing phases and elements may have used any of our builds. Put on one zero, their energies agreed within 0.13 meV per atom in nine of ten, but about one magnetic run in fifty ended in another state."}, "notes": ["A learned potential took the relaxation's first steps, and DFT finished it. No distortion of lower symmetry was looked for, except any that an order of spins or orbitals brings, so the crystal may be unstable against one.", "The hull is built from a list of measured and predicted phases of these elements, in the same method. Most of those were relaxed by a learned potential and then loosely by DFT, which in a few left the potential's cell as it was.", "In our tests the cohesive energies of 22 transition metals missed by 0.4 eV per atom on average, and a compound carries its elements' errors in proportion.", "The states at the Fermi level are averaged over about 0.1 eV.", "A label such as Cr1 counts that element's sites, in the structure's order.", "Our list of phases has no other structure of this formula, so none was compared.", "r²SCAN puts the magnetic metals Cr, Fe and Co too low in energy beside many of their compounds, so one that has been made can seem unstable, most of all where that element is among its competing phases. In our tests, the formation energies of CoSb, Co₂P, Zr₂Co, HfCo₂, FeGe, FeSi and Cr₃Si lay about 0.1 to 0.2 eV per atom above measured ones, but those of Pt's alloys with Cr or Fe (CrPt₃, FePt, FePt₃ and Fe₃Pt) lay about as far below.", "r²SCAN can give a metal moments that are too large, or that the real one lacks, and can choose the wrong order.", "r²SCAN's large moments on Cr made several metals' volumes over 5% too large in our tests."], "values": {"formation_energy_eV_per_atom": 0.152, "energy_above_hull_meV_per_atom": 152, "cohesive_energy_eV_per_atom": 3.56, "band_gap_eV": 0.0, "states_at_fermi_level_per_eV_per_atom": 0.63, "unenhanced_sommerfeld_coefficient_mJ_per_K2_per_mol_of_atoms": 1.49, "density_g_per_cm3": 7.21, "volume_Å3_per_atom": 12.36, "magnetic_order": "ferrimagnetic", "kind_of_order_is_decided_in_this_method": true, "net_moment_μB_per_formula_unit": 2.99, "dimensions_of_bonding": 3, "is_polar": false, "nearest_neighbours_Å": {"Cr–Fe": 2.52, "Cr–Mn": 2.52}, "neighbours": {"Cr1": "4 Mn at 2.52 Å, 6 Cr (4 at 2.53 and 2 at 2.95 Å) and 4 Fe at 2.89 Å", "Cr2": "4 Fe at 2.52 Å, 6 Cr (4 at 2.53 and 2 at 2.95 Å) and 4 Mn at 2.89 Å", "Mn": "8 Cr (4 at 2.52 and 4 at 2.89 Å), 4 Fe at 2.53 Å and 2 Mn at 2.95 Å", "Fe": "8 Cr (4 at 2.52 and 4 at 2.89 Å), 4 Mn at 2.53 Å and 2 Fe at 2.95 Å"}, "lowest_mixture_of_other_formulas": [{"formula": "Cr", "share_of_atoms": 0.5}, {"formula": "Fe", "share_of_atoms": 0.25}, {"formula": "Mn", "share_of_atoms": 0.25}], "energy_above_that_mixture_meV_per_atom": 152}, "structure": {"cell": {"a": 2.952, "b": 4.105, "c": 4.08}, "sites": [["Cr", "1a", 0, 0, 0], ["Cr", "1f", 0.5, 0.5, 0], ["Mn", "1d", 0.5, 0, 0.5], ["Fe", "1g", 0, 0.5, 0.5]], "relaxed_in": "r²SCAN", "before_relaxation": {"source": "a calculated one from the Alexandria database", "space_group": "Pmmm", "cell": {"a": 2.882, "b": 3.97, "c": 3.986}, "sites": [["Cr", "1a", 0, 0, 0], ["Cr", "1f", 0.5, 0.5, 0], ["Mn", "1d", 0.5, 0, 0.5], ["Fe", "1g", 0, 0.5, 0.5]]}}, "notes_on_the_results": {"notes": ["The formation energy is relative to antiferromagnetic bcc Cr, antiferromagnetic δ-Mn (lower in r²SCAN than its usual form) and ferromagnetic bcc Fe."]}, "run_times": {"relaxation_and_ground_state": ["The learned potential PET-OMat, first guess at the structure, which DFT may not use (4 atoms): 9 s on 4 vCPUs (Intel Xeon).", "r²SCAN single point, 2 runs (4 atoms, spin-polarised): 26 s (200 k-points) and 8.1 min (784 k-points, light settings) on 4 vCPUs (Intel Xeon).", "r²SCAN relaxation, 7 runs (spin-polarised): from 14 s (4 atoms, 840 k-points, 8 steps) to 73 s (8 atoms, 2,112 k-points, 8 steps) on 16 vCPUs (Intel Xeon), summing to 4.8 min.", "r²SCAN single point, 32 runs (spin-polarised, light settings): from 8 s (4 atoms, 960 k-points) to 68 s (8 atoms, 440 k-points) on 4 vCPUs, summing to 12 min.", "r²SCAN single point, 5 runs (8 atoms, spin-polarised): from 11 s (480 k-points, light settings) to 42 s (2,112 k-points) on 16 vCPUs, summing to 2.1 min.", "r²SCAN single point with band energies (4 atoms, 4,224 k-points, bands at 644 k-points, spin-polarised): 25 s on 16 vCPUs (Intel Xeon).", "Together these used 3.3 vCPU-hours."]}}